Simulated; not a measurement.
{"material": "amorphous SiO₂/largely crystalline HfO₂ with an oxide layer of Pb", "family": "dipole layers between amorphous silica and largely crystalline hafnia", "design": {"dopant": "Pb", "codopant": null, "share": 50}, "added_cations_1e14_per_cm2": {"Pb": 7.26}, "method": "Learned potentials made this structure. NEP89 quenched the two films, and PET-MAD relaxed them, and then, with every mass set to 25 u, melted the middle of the stack at 5000 K, held it at 3200 K for 4.5 ps, cooled it to 1400 K in 9 ps and then to 100 K, and relaxed it. r²SCAN at 500 eV (PAW, Γ point, dipole correction) then relaxed it for up to 12 steps, towards 0.12 eV/Å. Atoms tagged 0 stayed where the potentials put them, and those tagged 2 moved as one body. The undoped stacks' and crystalline oxides' values were calculated beforehand in the DFT code, with the same PAW files. A threshold shift is the vacuum step of a blank, which is the same stack with a layer of HfO₂, less this stack's.", "check_against_measurements": "This method missed its check: for six elements, differences between mean shifts were 0.32 V off, where 0.25 was allowed and predicting no change gives 0.44. That supports a large change's direction, and not its size. The other quantities are unchecked. No measured shift was compared for Pb.", "limits": "There is no silicon channel, gate metal or fixed charge, and the layer was put at the interface by hand. The potentials have no explicit long-range electrostatics. PET-MAD's energies favour large dipoles more than r²SCAN's do, so it probably exaggerates differences between layers. The slab's free faces can set its gap. The melt's height is fixed by an assumed volume for each oxide, which the added thickness mostly repeats.", "note": "This is one small glass. Its step scatters from glass to glass by 0.6 to 1.2 V, depending on the layer, so only the mean of many is a prediction. A state's shares are as the DFT code divides it among the atoms, and another division would give other shares.", "zero_of_the_shifts": "The blank only adds HfO₂ to HfO₂, which should shift nothing, yet its vacuum step lies 0.26 ± 0.05 V from that of the stack with no layer, for an unknown cause. So the zero of these shifts is unsure by about that much, and those from the blank were mostly more negative than the measured ones.", "threshold_shift_of_all_cells_V": {"mean": -0.876, "standard_error": 0.071, "cells": 128, "mean_from_the_stack_with_no_layer": -0.611}, "r2SCAN": {"vacuum_step_hafnia_less_silica_eV": -0.74, "slab_gap_eV": 3.005, "highest_filled_state_shares": {"Si": 0.01, "O": 0.72, "Hf": 0.03, "Pb": 0.24}, "lowest_empty_state_shares": {"Si": 0.01, "O": 0.38, "Hf": 0.04, "Pb": 0.57}, "threshold_shift_V": -1.101, "largest_force_left_eV_per_angstrom": 0.118, "dopants": {"Pb": {"effective_coordination_number": 3.71, "oxygen_bond_angstrom": 2.37, "share_of_its_oxygens_on_Si": 0.3, "share_of_its_oxygens_on_Hf": 0.78}}, "Si_O_Si_bridges": 44, "oxygens_on_one_Si": 8, "O_O_bonds": 0}, "structure_from_the_learned_potentials": {"cell_angstrom": [10.5, 10.5, 30.0], "elements": "Si O O O O Si Si O O O Si O Si O O Si Si O Si Si O O O O O O O Si O O Si O O O O O O O Si O Si Si O O Si O Si O O O O Si O O O O Si O O O Si O O Si O O Si O O Si Si Si O O O O Hf O O Hf Hf O O O O O Hf O O O O O Hf O O O Hf O O O O O O Hf O O Hf Hf Hf O O O O O Hf O O Hf Hf Hf O O Hf O O Hf O O O O Hf Hf O O Hf O Hf O Hf Hf O Hf Hf O Pb Pb O Pb Pb O O O O O O Pb Pb O Pb Pb", "tags": "1111101001001000110101010100110100111100100110101001001000011110010110111121112112111211121211222122111121221212211111122222212121221122221222221111111111111111", "positions_angstrom": [[8.827, 2.793, 12.826], [9.236, 6.871, 13.968], [1.941, 8.477, 11.577], [7.09, 9.222, 12.113], [7.822, 1.901, 13.731], [1.683, 9.349, 6.069], [9.148, 6.87, 9.766], [3.358, 4.165, 8.665], [4.925, 0.256, 5.827], [9.262, 6.156, 11.225], [9.61, 0.079, 6.254], [5.833, 0.377, 8.294], [1.408, 2.003, 13.114], [0.012, 7.313, 8.946], [5.95, 8.423, 5.498], [5.747, 9.278, 8.564], [7.777, 1.86, 10.079], [4.733, 2.746, 12.392], [7.364, 8.308, 6.342], [4.849, 1.838, 11.114], [2.105, 6.207, 7.913], [8.602, 4.388, 13.139], [8.967, 1.576, 6.076], [9.916, 9.57, 11.773], [4.511, 8.769, 7.618], [5.572, 8.802, 10.047], [7.072, 8.589, 7.925], [4.584, 9.181, 6.024], [8.044, 0.278, 10.284], [1.539, 0.558, 12.323], [1.116, 0.447, 8.374], [2.234, 1.773, 14.501], [8.209, 4.13, 6.766], [3.106, 8.949, 5.346], [0.94, 6.499, 16.202], [2.876, 6.026, 12.411], [6.228, 2.209, 10.309], [4.917, 0.261, 11.64], [8.014, 2.541, 6.998], [8.266, 6.064, 8.666], [9.459, 5.761, 12.824], [0.682, 6.831, 7.541], [0.907, 7.991, 6.463], [8.398, 8.237, 10.104], [5.499, 9.277, 11.575], [1.533, 2.036, 8.359], [8.423, 9.464, 11.094], [8.243, 2.182, 8.57], [1.59, 4.994, 10.368], [2.145, 10.183, 7.381], [6.48, 2.259, 6.59], [1.01, 9.832, 11.379], [10.131, 0.107, 7.811], [10.202, 5.732, 6.885], [10.335, 2.338, 13.299], [7.892, 6.78, 6.172], [8.597, 5.654, 7.116], [3.987, 2.076, 7.399], [8.492, 9.428, 5.934], [0.503, 5.289, 12.874], [1.759, 4.878, 11.988], [3.476, 6.715, 10.035], [8.686, 2.589, 11.216], [5.31, 1.259, 7.031], [0.48, 10.253, 5.375], [3.622, 1.945, 10.012], [3.064, 2.584, 8.598], [1.158, 10.332, 9.863], [4.473, 8.156, 12.191], [2.675, 5.5, 9.232], [3.19, 7.371, 11.517], [1.454, 5.218, 17.018], [9.87, 8.44, 17.815], [2.224, 8.26, 19.256], [1.953, 9.304, 22.84], [7.198, 5.547, 20.992], [7.87, 9.152, 18.079], [2.856, 4.592, 16.558], [8.952, 9.304, 22.838], [1.869, 6.656, 20.451], [0.11, 3.983, 19.306], [3.703, 8.978, 24.653], [3.631, 0.158, 20.923], [0.288, 5.346, 20.969], [0.085, 7.856, 20.61], [1.949, 1.332, 22.638], [8.884, 1.422, 20.479], [9.094, 10.458, 19.07], [3.805, 2.694, 20.673], [5.452, 4.053, 22.839], [7.097, 2.686, 20.389], [8.953, 4.056, 22.842], [5.539, 6.747, 20.405], [0.23, 0.113, 21.016], [3.702, 1.285, 24.593], [0.201, 6.537, 24.603], [3.704, 10.417, 23.122], [5.519, 2.244, 15.929], [7.202, 6.536, 24.598], [1.953, 4.056, 22.837], [5.717, 9.041, 17.778], [9.113, 5.414, 18.994], [5.499, 6.099, 18.525], [3.77, 9.684, 19.034], [0.205, 3.726, 24.652], [1.864, 0.293, 18.964], [5.452, 7.832, 24.229], [0.201, 10.419, 23.123], [5.489, 1.494, 20.59], [7.201, 3.726, 24.654], [7.57, 7.885, 19.688], [0.201, 8.98, 24.652], [8.95, 1.332, 22.642], [1.613, 5.57, 18.685], [2.035, 1.633, 20.557], [5.049, 0.875, 18.716], [4.745, 8.457, 20.214], [5.351, 0.323, 16.592], [8.909, 6.658, 20.521], [8.952, 7.832, 24.229], [8.953, 6.584, 22.644], [3.704, 6.536, 24.601], [5.452, 2.581, 24.228], [5.45, 1.331, 22.642], [0.202, 1.286, 24.595], [0.399, 9.396, 19.358], [7.2, 8.977, 24.653], [3.42, 10.172, 16.856], [5.45, 6.579, 22.645], [5.572, 9.803, 14.903], [8.952, 2.581, 24.228], [1.951, 7.833, 24.232], [7.484, 0.338, 16.76], [3.698, 5.767, 20.811], [0.203, 5.171, 23.129], [5.453, 9.303, 22.836], [3.703, 5.17, 23.127], [7.203, 1.285, 24.599], [9.938, 7.709, 15.805], [7.203, 5.168, 23.127], [1.951, 6.584, 22.648], [1.952, 2.581, 24.224], [7.204, 10.419, 23.125], [3.702, 3.727, 24.652], [2.544, 9.69, 14.774], [5.602, 7.211, 16.52], [7.169, 0.247, 21.025], [4.184, 3.432, 14.4], [7.307, 4.138, 18.719], [0.374, 9.269, 15.226], [2.059, 3.32, 12.368], [9.181, 2.642, 18.786], [0.191, 2.626, 20.816], [7.864, 7.968, 16.354], [1.859, 2.878, 18.854], [3.902, 4.03, 18.625], [7.763, 2.508, 15.913], [0.293, 4.061, 17.092], [1.098, 1.841, 16.964], [7.716, 9.821, 14.472]]}, "structure_after_r2SCAN": {"cell_angstrom": [10.5, 10.5, 30.0], "elements": "Si O O O O Si Si O O O Si O Si O O Si Si O Si Si O O O O O O O Si O O Si O O O O O O O Si O Si Si O O Si O Si O O O O Si O O O O Si O O O Si O O Si O O Si O O Si Si Si O O O O Hf O O Hf Hf O O O O O Hf O O O O O Hf O O O Hf O O O O O O Hf O O Hf Hf Hf O O O O O Hf O O Hf Hf Hf O O Hf O O Hf O O O O Hf Hf O O Hf O Hf O Hf Hf O Hf Hf O Pb Pb O Pb Pb O O O O O O Pb Pb O Pb Pb", "tags": "1111101001001000110101010100110100111100100110101001001000011110010110111121112112111211121211222122111121221212211111122222212121221122221222221111111111111111", "positions_angstrom": [[8.791, 2.926, 12.734], [9.225, 7.005, 13.903], [1.946, 8.488, 11.559], [7.093, 9.186, 12.07], [7.729, 2.05, 13.575], [1.683, 9.349, 6.069], [9.132, 6.913, 9.742], [3.358, 4.165, 8.665], [4.925, 0.256, 5.827], [9.239, 6.232, 11.205], [9.61, 0.079, 6.254], [5.833, 0.377, 8.294], [1.343, 2.05, 13.054], [0.012, 7.313, 8.946], [5.95, 8.423, 5.498], [5.747, 9.278, 8.564], [7.775, 1.914, 10.08], [4.702, 2.777, 12.336], [7.364, 8.308, 6.342], [4.844, 1.838, 11.09], [2.105, 6.207, 7.913], [8.569, 4.506, 13.118], [8.967, 1.576, 6.076], [9.927, 9.525, 11.748], [4.511, 8.769, 7.618], [5.565, 8.807, 10.044], [7.072, 8.589, 7.925], [4.584, 9.181, 6.024], [8.092, 0.36, 10.383], [1.483, 0.596, 12.277], [1.116, 0.447, 8.374], [2.146, 1.844, 14.446], [8.209, 4.13, 6.766], [3.106, 8.949, 5.346], [1.071, 6.97, 15.942], [2.855, 6.031, 12.389], [6.217, 2.217, 10.284], [4.928, 0.267, 11.616], [8.014, 2.541, 6.998], [8.266, 6.064, 8.666], [9.442, 5.865, 12.799], [0.682, 6.831, 7.541], [0.907, 7.991, 6.463], [8.403, 8.305, 10.024], [5.5, 9.278, 11.576], [1.533, 2.036, 8.359], [8.428, 9.474, 11.08], [8.243, 2.182, 8.57], [1.549, 5.032, 10.336], [2.145, 10.183, 7.381], [6.48, 2.259, 6.59], [1.003, 9.831, 11.36], [10.131, 0.107, 7.811], [10.202, 5.732, 6.885], [10.27, 2.403, 13.218], [7.892, 6.78, 6.172], [8.597, 5.654, 7.116], [3.987, 2.076, 7.399], [8.492, 9.428, 5.934], [0.471, 5.343, 12.846], [1.713, 4.917, 11.955], [3.484, 6.706, 10.034], [8.681, 2.772, 11.121], [5.31, 1.259, 7.031], [0.48, 10.253, 5.375], [3.616, 1.921, 9.992], [3.064, 2.584, 8.598], [1.164, 10.313, 9.845], [4.475, 8.149, 12.179], [2.675, 5.5, 9.232], [3.189, 7.378, 11.508], [1.566, 5.643, 16.701], [9.804, 8.647, 17.684], [2.21, 8.616, 18.896], [2.001, 9.686, 22.481], [7.274, 5.888, 20.623], [7.84, 9.49, 17.866], [2.992, 5.095, 16.232], [9.0, 9.686, 22.48], [1.945, 7.033, 20.124], [0.178, 4.4, 18.965], [3.751, 9.36, 24.294], [3.668, 0.534, 20.585], [0.345, 5.74, 20.614], [0.149, 8.247, 20.354], [1.997, 1.713, 22.28], [8.926, 1.818, 20.104], [9.139, 10.836, 18.711], [3.836, 3.059, 20.324], [5.5, 4.434, 22.48], [7.147, 3.06, 19.959], [9.001, 4.438, 22.483], [5.572, 7.095, 20.096], [0.257, 0.511, 20.666], [3.75, 1.667, 24.234], [0.249, 6.919, 24.245], [3.752, 10.799, 22.763], [5.442, 2.544, 15.718], [7.25, 6.918, 24.239], [2.001, 4.438, 22.478], [5.716, 9.367, 17.565], [9.179, 5.831, 18.638], [5.558, 6.425, 18.218], [3.77, 10.012, 18.744], [0.253, 4.108, 24.293], [1.876, 0.652, 18.631], [5.5, 8.214, 23.87], [0.249, 10.801, 22.764], [5.532, 1.878, 20.231], [7.249, 4.108, 24.295], [7.532, 8.266, 19.48], [0.249, 9.362, 24.293], [8.998, 1.714, 22.283], [1.696, 5.936, 18.371], [2.07, 2.014, 20.203], [5.039, 1.218, 18.385], [4.646, 8.739, 19.951], [5.325, 0.598, 16.306], [8.975, 7.066, 20.184], [9.0, 8.214, 23.871], [9.001, 6.965, 22.286], [3.752, 6.918, 24.242], [5.5, 2.962, 23.869], [5.498, 1.713, 22.284], [0.25, 1.668, 24.236], [0.422, 9.75, 19.064], [7.248, 9.359, 24.294], [3.453, 10.329, 16.599], [5.498, 6.961, 22.286], [5.624, 10.028, 14.673], [9.0, 2.963, 23.869], [1.999, 8.215, 23.874], [7.451, 0.662, 16.516], [3.742, 6.082, 20.489], [0.251, 5.553, 22.771], [5.501, 9.684, 22.478], [3.751, 5.552, 22.769], [7.251, 1.667, 24.241], [9.888, 7.973, 15.685], [7.251, 5.55, 22.768], [1.999, 6.965, 22.289], [2.0, 2.963, 23.866], [7.252, 10.801, 22.767], [3.75, 4.109, 24.294], [2.413, 9.805, 14.676], [5.58, 7.589, 16.196], [7.212, 0.628, 20.643], [4.079, 3.65, 14.232], [7.338, 4.627, 18.36], [0.216, 9.592, 15.132], [2.005, 3.352, 12.292], [9.3, 3.004, 18.371], [0.223, 3.036, 20.465], [7.826, 8.272, 16.176], [1.879, 3.233, 18.48], [3.968, 4.309, 18.224], [7.692, 2.821, 15.743], [0.385, 4.509, 16.722], [0.744, 2.172, 16.748], [7.787, 10.169, 14.279]]}, "run_times": ["melt and quench of 2 cells with the learned potential PET-MAD, 64 runs (160 atoms): 1,930 to 5,071 s each on 4 vCPUs (AMD EPYC, Intel Xeon).", "r²SCAN relaxation, 128 runs (160 atoms): 90 to 915 s each on 16 vCPUs (AMD EPYC, Intel Xeon).", "HSE06 single point, 4 runs (160 atoms): 415 to 471 s each on 16 vCPUs (AMD EPYC)."]}